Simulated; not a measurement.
{"formula": "Cs4Au3", "space_group": "I-43d", "property": "orbital make-up of the electronic states", "method": {"name": "r²SCAN, with Löwdin's projections of the states", "program": "our DFT code", "known_error": "In our tests on 61 crystals, our DFT code and VASP agreed within 0.05 eV on a centre and 1 point on a share nine times in ten, but another choice of orbitals often changes a share by 10 to 60% of itself, and typically moves a centre by 0.1 eV, or by 0.3 for an early metal's d and 0.7 for a metal's p."}, "notes": ["Our DFT code projects the states on free atoms' orbitals, made orthogonal by Löwdin's method, and our own script averages over energy, so counts and shares are approximate.", "A shell's centre is the mean energy of the middle 80% of its filled states, over all its element's atoms, and its marks are the means around their 10% and 90% points. Its count includes its share of the bonds, so a formally empty shell has one too.", "Energies are from the Fermi level, and states are counted down to −12 eV, or −17 for Cs 5p. A shell may have gaps between its marks, so its centre is a mean and needn't be a level. Weight in a distant band can pull a mark far out, and the centre too.", "Densities of states are of both spins, and are converged to about 5%, except beside narrow peaks and in dips. Those at the Fermi level are averaged over about 0.1 eV, so beside a steep edge they take in its tail.", "The empty d shell of Cs isn't projected on, though those of Ca, Sr and Ba are. So the other atoms' figures take in part of that weight, and can read up to about a fifth higher than they would beside one of those three.", "These states are calculated without spin–orbit coupling, which would split Au 5d and Cs 5p."], "caution": "Some of these results are doubtful; see the notes after them.", "structure": {"cell": {"a": 10.806}, "sites": [["Cs", "16c", 0.0731, 0.0731, 0.0731], ["Au", "12a", 0.375, 0, 0.25]], "relaxed_in": "r²SCAN", "starting_structure": "a calculated one from the Alexandria database"}, "values": {"filled_shells": {"Cs 5p": {"electrons_per_atom": 6.0, "centre_eV": -10.73, "lower_mark_eV": -11.1, "upper_mark_eV": -10.5}, "Au 5d": {"electrons_per_atom": 9.9, "centre_eV": -4.22, "lower_mark_eV": -4.3, "upper_mark_eV": -4.1}}, "states_at_the_fermi_level_per_eV_per_atom": 1.1, "mean_states_per_eV_per_atom_in_ranges_from_the_fermi_level": {"−1.5 to 0 eV": 0.099, "−0.3 to 0 eV": 0.5, "0 to 0.3 eV": 0.81, "0 to 1.5 eV": 0.86}, "shares_at_the_fermi_level_percent": {"Au 5d": 1, "the rest": 99}, "states_at_the_fermi_level_per_eV_per_atom_of_its_element": {"Au 5d": 0.014}}, "ground_state": {"method": "r²SCAN", "program": "our DFT code", "energy_above_hull_meV_per_atom": 14, "magnetic_order": "none"}, "notes_on_the_results": {"notes": ["Within 1.5 eV of the Fermi level the density of states, per eV and atom and averaged over about 0.1 eV, is highest (1.47) at +1.15 eV. Unaveraged, it is under 0.002, as in a gap or a very light band, from about −3.02 to −0.17 eV.", "The rest of the states lies in shells that aren't named, such as most elements' outer s, or in no orbital, as between the atoms. At the Fermi level it is so large that the named shells are a poor description. Most metals' empty p shells aren't projected on, so their neighbours' counts and shares take in part of that weight."]}, "run_times": {"this_property": ["Our DFT code, r²SCAN single point with density of states (14 atoms, 5×5×5 k-mesh, 9×9×9 k-mesh for the density of states): 63 s on 16 vCPUs (Intel Xeon)."]}}